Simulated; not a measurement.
{"formula": "MgMoTeO6", "space_group": "P2_12_12", "property": "point defect", "of": {"defect": "Mo on Te's site"}, "method": {"name": "r²SCAN+rVV10 supercell at one k-point, searched from several starting structures in PBEsol, relaxed in VASP, given its energies by single points in our DFT code, corrected for its size, and set against HSE06's band edges", "program": "VASP 6.6.1 for the supercells' structures, with our DFT code for their energies, our DFT code for the band edges and the permittivity, and pydefect 0.10.1 for the correction", "known_error": "This sort of defect wasn't checked systematically, but donors' levels deeper than 0.1 eV were 0.4 eV from measured ones on average, and anion vacancies' 0.6 eV; formation energies were 0.5 eV off for Schottky and Frenkel pairs, nearly all in halides, and a like calculation of neutral oxygen vacancies was 0.8 eV off. All those tests but the oxygen vacancies' had VASP's energies for the supercells, and not our DFT code's. The cells weren't relaxed again in our DFT code, which would usually change the energies only slightly. A capture's relaxation and emission peak are more sensitive to that."}, "notes": ["Charges from +2 to −4 were calculated, in a supercell of 72 atoms whose images lie 10.3 Å apart. There, at one mean-value k-point, away from Γ, VASP relaxed 27 defect structures with PBEsol, and then, with r²SCAN+rVV10, the best at each charge that the defect held. A relaxation stops, often at its first step in the second functional, once it is predicted to gain under 4 meV more in the first or 8 meV in the second, and that gain is counted. One that runs out of steps may have up to 50 meV left. The size correction (after Kumagai and Oba) uses a static permittivity of 6 to 21 by axis.", "Each charge's spin was chosen at a k-point that splits degenerate levels, and in PBEsol unless another came close there, so a higher one may be the true one. Only the nearest neighbours are listed, so longer bonds may be left out. In such a compound of Mo, HSE06's gap may be too wide as well as too narrow, and the levels' depths err with it. The edges' error also passes into the formation energies of charged states, and of those with a shallow or localised carrier.", "The remaining notes are on the crystal's structure and ground state.", "In a wide-gap oxide of Ti, V, Nb, Ta, Mo or W, the gap in r²SCAN+rVV10 is typically 0 to 15% below the measured edge of absorption, by our tests."], "caution": "Some of these results are doubtful; see the notes after them.", "structure": {"cell": {"a": 5.02, "b": 5.255, "c": 8.816}, "sites": [["Mg", "2a", 0, 0, 0.0317], ["Mo", "2b", 0, 0.5, 0.6889], ["Te", "2b", 0, 0.5, 0.2465], ["O", "4c", 0.1492, 0.2831, 0.5721], ["O", "4c", 0.2233, 0.671, 0.1065], ["O", "4c", 0.2346, 0.1733, 0.2068]], "relaxed_in": "r²SCAN+rVV10", "starting_structure": "a measured one from the Crystallography Open Database"}, "values": {"host_band_gap_eV": 4.19, "stable_charges": [2, 1, 0, -1], "further_charges_may_be_stable": true, "transition_levels": [{"charges": "+2/+1", "above_valence_band_eV": 1.81, "below_conduction_band_eV": 2.38}, {"charges": "+1/0", "above_valence_band_eV": 2.57, "below_conduction_band_eV": 1.62}, {"charges": "0/-1", "above_valence_band_eV": 3.33, "below_conduction_band_eV": 0.86}], "formation_energy_with_fermi_level_at_valence_band_top_eV": {"+2": -2.09, "+1": -0.28, "0": 2.29, "-1": 5.62, "-3": 14.22}, "formation_energy_with_fermi_level_in_mid_gap_eV": 1.82, "growth_for_these_energies": {"favours_the_defect": "most", "chemical_potentials_from_elements_at_0_K_eV": {"Mo": -3.38, "Te": 0.0}, "in_equilibrium_with": ["the phases into which the crystal would decompose, in its place", "elemental Te", "solid MoTe₂O₇ from the Materials Project", "solid TeO₂ from the Materials Project"]}, "opposite_growth": {"chemical_potentials_from_elements_at_0_K_eV": {"Mo": -5.2, "Te": -1.16}, "in_equilibrium_with": ["the phases into which the crystal would decompose, in its place", "O₂ gas at 1000 K and 1 bar", "solid MgTe₆O₁₃", "solid TeO₂ from the Materials Project", "solid MgMoO₄ (structure by analogy)"], "adds_to_formation_energy_eV": 0.66}, "unpaired_electrons": {"+2": 0, "+1": 1, "0": 2, "-1": 3}, "capture_of_a_carrier": {"charge_before": 2, "captures": "electron", "zero_phonon_line_eV": 2.38, "relaxation_energy_eV": 1.0, "mean_phonon_energy_meV": 70, "huang_rhys_factor": 14.4, "classical_barrier_to_nonradiative_capture_eV": 0.47, "emission_peak_if_radiative_eV": 1.38, "emission_width_at_300_K_eV": 0.67}}, "ground_state": {"method": "r²SCAN+rVV10", "program": "our DFT code", "energy_above_hull_meV_per_atom": 11, "magnetic_order": "none"}, "notes_on_the_results": {"notes": ["Aligned by the mean electrostatic potential, HSE06's valence-band top lies 0.55 eV below r²SCAN+rVV10's, and its conduction-band bottom 0.33 eV above r²SCAN+rVV10's, whose gap is 3.31 eV with the supercell's settings. These values leave out spin–orbit coupling, which narrows the ground state's gap by 0.03 eV. Unless it is said below, a deep level stays put while those edges move, so its depth changes by that edge's shift.", "The formation energies and levels are from single points in our DFT code with r²SCAN+rVV10, at the same k-point, on the structures that VASP relaxed: the perfect cell's and the defect's at charges of +2, +1, 0, −1, −2, −3 and −4. The elements' energies are our DFT code's too, as the chemical potentials are. The structures, the spins, the orbitals that decide which states count and the relaxation that follows a capture are VASP's. So are r²SCAN's own gap and band edges above, and the energy by which the perfect crystal traps a carrier, which therefore compares only roughly with the energies here.", "At a charge of +2, it has 4 O at 1.77 to 1.88 Å, where Te had 4 O at 1.89 to 2.11 Å, and lies 0.3 Å off the site, and 2 O atoms have moved 0.7 Å towards the defect's site. At a charge of +1, with one unpaired electron and 86% of the atoms' spin on one Mo, it has 4 O at 1.81 to 2.00 Å, where Te had 4 O at 1.89 to 2.11 Å, and 2 O atoms have moved 0.7 Å towards the defect's site. At a charge of 0, with two unpaired electrons and 85% of the atoms' spin on one Mo, it has 6 O at 1.89 to 2.26 Å, where Te had 4 O at 1.89 to 2.11 Å. At a charge of −1, with three unpaired electrons and 83% of the atoms' spin on one Mo, it has 6 O at 2.03 to 2.28 Å, where Te had 4 O at 1.89 to 2.11 Å.", "These energies put the crystal 11 meV per atom above its competing phases of other formulas, which is within the functional's error, so it is taken as level with them, which narrows the chemical potentials' range or fixes them.", "At a charge of +2 the defect can capture an electron from the conduction-band bottom, which frees 2.38 eV. The atoms then move, by 2.6 amu^½ Å in mass-weighted distance, and give 1.00 eV to phonons, so the emission peaks at 1.38 eV. Of that relaxation, 0.31 eV is the correction for the cell's size, mostly for the ions' polarisation beyond it. The motion and its forces are only those within the cell. By the forces that set off that motion, the phonons' mean energy is 70 meV, and so the Huang–Rhys factor is 14. That makes the band 0.62 eV wide at half its height in the cold, and 0.67 eV at 300 K. The two states' parabolas cross 0.47 eV up, which is the classical barrier to capture without light. Any error in HSE06's gap passes into these energies. Stiff modes rule the phonons' mean energy, so the Huang–Rhys factor is a lower bound. This isn't the light of a transition within Mo's own d or f shells, which wasn't calculated. The electron is taken from its band's edge, though by this method it first traps itself in this crystal, by 0.62 eV, which would lower the zero-phonon line by as much. In our tests in GaN, this method's emission peaks were 0.15 to 0.9 eV too low.", "Where Mo has a partly filled d or f shell, its levels are less sure, since r²SCAN misplaces such a shell. At a charge of −2 a state with four unpaired electrons lay lowest in PBEsol, but had some of its charge in a band. So the one that was kept, with no unpaired electrons, may be an excited state, and that charge more stable than it seems.", "O₂ is taken as no richer than at 1000 K and 1 bar, and all else is at 0 K. With the Fermi level less than 1.04 eV above the valence-band top its energy is below zero, so it would form until it had pushed the Fermi level back.", "At one or more charges, the potentials at the distant atoms, on which the correction for the supercell's size is aligned, disagree among themselves. So that correction is unusually uncertain there, and the values that it's likeliest to spoil aren't given."]}, "run_times": {"this_property": ["Our DFT code, r²SCAN single point, 2 runs (18 atoms): 19 s (48 k-points) and 27 s (150 k-points) on 4 vCPUs (AMD EPYC).", "Our DFT code, r²SCAN single point with band energies (18 atoms, 48 k-points, bands at 72 k-points): 12 s on 16 vCPUs (AMD EPYC).", "Our DFT code, r²SCAN single point with band energies, 3 runs (18 atoms): from 19 s (48 k-points, bands at 27 k-points) to 22 s (72 k-points, bands at 4 k-points) on 4 vCPUs (AMD EPYC), summing to 63 s.", "Our DFT code, HSE06 single point with band energies (18 atoms, 24 k-points, bands at 6 k-points): 81 s on 16 vCPUs (AMD EPYC).", "Our DFT code, r²SCAN DFPT Γ-point phonons, permittivity and Born charges with their ground state (18 atoms, 48 k-points, further k-points of its own for the field's response): 58 s on 16 vCPUs (AMD EPYC).", "pydefect, finite-size charge corrections, 31 runs: 2 to 3 s each on 4 vCPUs (AMD EPYC), summing to 72 s.", "Our DFT code, r²SCAN+rVV10 single point, 8 runs (72 atoms, 1 k-point): from 25 s to 54 s (spin-polarised, charged cell) on 4 vCPUs (Intel Xeon), summing to 5.4 min.", "Our DFT code, r²SCAN+rVV10 single point with band energies (18 atoms, 72 k-points, bands at 4 k-points): 20 s on 4 vCPUs (Intel Xeon).", "Its runs, timed or not, include those on the perfect crystal, and any on an element, but not those behind its hull of competing phases."]}}